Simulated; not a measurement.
{"formula": "Hf2Pt2Cu2InAl", "space_group": "P-4m2", "property": "Bader charges", "method": {"name": "r²SCAN, with Bader's analysis of the density", "program": "our DFT code", "known_error": "In our tests on over 100 crystals, our DFT code's and VASP's mean charges of an element differed by 0.01 e in the median, and by about 0.3 e at most, in perchlorates, where our DFT code's match a calculation with all the electrons."}, "notes": ["A Bader charge is not an oxidation state: in a salt it's usually smaller, and in an alloy it also counts how the atoms share the space.", "Our own script averages the atoms' charges, and gives any maximum of the density on a bond between two like atoms of a non-metal or metalloid to those atoms.", "Electrons between the atoms, as in an electride, count as an atom's unless the density has a maximum there.", "The values leave out spin–orbit coupling."], "structure": {"cell": {"a": 4.503, "c": 6.427}, "sites": [["Hf", "1a", 0, 0, 0], ["Hf", "1c", 0.5, 0.5, 0.5], ["Pt", "2g", 0, 0.5, 0.2666], ["Cu", "2g", 0, 0.5, 0.7335], ["In", "1b", 0.5, 0.5, 0], ["Al", "1d", 0, 0, 0.5]], "relaxed_in": "r²SCAN", "starting_structure": "a calculated one from the Open Quantum Materials Database"}, "values": {"mean_charges_e": {"Hf": 1.72, "Pt": -2.2, "Cu": -0.48, "In": 0.29, "Al": 1.64}, "mean_basin_volumes_Å3": {"Hf": 13.1, "Pt": 24.9, "Cu": 14.8, "In": 17.1, "Al": 7.8}}, "ground_state": {"method": "r²SCAN", "program": "our DFT code", "energy_above_hull_meV_per_atom": 39, "magnetic_order": "none"}, "run_times": {"this_property": ["Our DFT code, r²SCAN single point with Bader charges (8 atoms, 640 k-points): 47 s on 4 vCPUs (AMD EPYC)."]}}